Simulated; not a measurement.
{"formula": "ScNb2Pd9", "space_group": "I4/mmm", "property": "Bader charges", "method": {"name": "r²SCAN, with Bader's analysis of the density", "program": "our DFT code", "known_error": "In our tests on over 100 crystals, our DFT code's and VASP's mean charges of an element differed by 0.01 e in the median, and by about 0.3 e at most, in perchlorates, where our DFT code's match a calculation with all the electrons."}, "notes": ["Sites are numbered by element in the order of the structure's list, and are given only where an element's atoms differ by 0.05 e or more.", "A Bader charge is not an oxidation state: in a salt it's usually smaller, and in an alloy it also counts how the atoms share the space.", "Our own script averages the atoms' charges, and gives any maximum of the density on a bond between two like atoms of a non-metal or metalloid to those atoms.", "Electrons between the atoms, as in an electride, count as an atom's unless the density has a maximum there."], "structure": {"cell": {"a": 3.933, "c": 24.014}, "sites": [["Sc", "2a", 0, 0, 0], ["Nb", "4e", 0, 0, 0.334], ["Pd", "2b", 0, 0, 0.5], ["Pd", "4d", 0, 0.5, 0.25], ["Pd", "4e", 0, 0, 0.168], ["Pd", "8g", 0, 0.5, 0.0871]], "relaxed_in": "r²SCAN", "starting_structure": "a calculated one, made by putting other elements into a structure from the Materials Project or the Crystallography Open Database and relaxing it with the learned potential PET-OMat"}, "values": {"mean_charges_e": {"Sc": 1.66, "Nb": 1.51, "Pd": -0.52}, "charges_of_unlike_sites_e": {"Pd1": -0.63, "Pd2": -0.48, "Pd3": -0.48, "Pd4": -0.53}, "mean_basin_volumes_Å3": {"Sc": 10.1, "Nb": 12.8, "Pd": 16.7}}, "ground_state": {"method": "r²SCAN", "program": "our DFT code", "energy_above_hull_meV_per_atom": 32, "magnetic_order": "none"}, "run_times": {"this_property": ["Our DFT code, r²SCAN single point with Bader charges (12 atoms, 484 k-points): 38 s on 4 vCPUs (AMD EPYC)."]}}